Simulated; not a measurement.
{"formula": "ZnS2O6F2", "space_group": "P-3", "property": "spin–orbit splittings at the band edges", "method": {"name": "r²SCAN with spin–orbit coupling", "program": "dft", "known_error": "In our tests on 11 semiconductors with no atom heavier than tellurium, r²SCAN's split-off energies were typically 5% under the measured ones (in Carrier and Wei, arXiv:cond-mat/0403409), while its gaps are usually too narrow, and its spin splittings have had only one test against measurement (Sakano et al., arXiv:1205.3005)."}, "notes": ["The bands, and so the gap, were made self-consistent with spin–orbit coupling, with no atom moved.", "The crystal has an inversion, which with time reversal keeps every level twofold, so no band's spins are split.", "Coordinates of k are in the reciprocal axes of the conventional cell.", "The remaining notes are on the crystal's structure and ground state.", "The gap in r²SCAN+rVV10 is typically 20 to 30% too narrow, by our tests."], "structure": {"cell": {"a": 4.936, "c": 6.68}, "sites": [["Zn", "1a", 0, 0, 0], ["S", "2d", "1/3", "2/3", 0.2323], ["O", "6g", 0.0656, 0.3668, 0.1819], ["F", "2d", "1/3", "2/3", 0.4653]], "relaxed_in": "r²SCAN+rVV10", "starting_structure": "a calculated one from the Alexandria database"}, "values": {"r²SCAN_gap_without_the_coupling_eV": 5.97, "r²SCAN_gap_with_the_coupling_eV": 5.97, "valence_top_at": "near k = (0.49, 0.01, 0.18)", "conduction_bottom_at": "Γ", "valence_spin_splitting_meV": 0, "valence_spin_splitting_coefficient_α_eV_Å": 0, "conduction_spin_splitting_meV": 0, "conduction_spin_splitting_coefficient_α_eV_Å": 0}, "ground_state": {"method": "r²SCAN+rVV10", "program": "dft", "energy_above_hull_meV_per_atom": 0, "magnetic_order": "none"}, "notes_on_the_results": {"notes": ["Without the coupling, neither edge is a threefold level that lies clear of the other bands, so no split-off energy is given."]}, "run_times": {"this_property": ["r²SCAN single point, 2 runs (11 atoms): 5 s (81 k-points) and 9 s (288 k-points) on 4 vCPUs (AMD EPYC).", "r²SCAN single point with band energies, 2 runs (11 atoms, 81 k-points): 7 s (bands at 26 k-points) and 9 s (bands at 88 k-points) on 4 vCPUs (AMD EPYC).", "r²SCAN+SOC single point with band energies (11 atoms, 81 k-points, with a search for the band edges over many further k-points): 9 s on 16 vCPUs (AMD EPYC).", "Together these used 4.4 vCPU-minutes."]}}